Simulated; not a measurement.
{"formula": "Mg2Co5GaSi2", "space_group": "P4/mbm", "property": "Bader charges", "method": {"name": "r²SCAN, with Bader's analysis of the density", "program": "our DFT code", "known_error": "In our tests on over 100 crystals, our DFT code's and VASP's mean charges of an element differed by 0.01 e in the median, and by about 0.3 e at most, in perchlorates, where our DFT code's match a calculation with all the electrons."}, "notes": ["Sites are numbered by element in the order of the structure's list, and are given only where an element's atoms differ by 0.05 e or more.", "A Bader charge is not an oxidation state: in a salt it's usually smaller, and in an alloy it also counts how the atoms share the space.", "Our own script averages the atoms' charges, and gives any maximum of the density on a bond between two like atoms of a non-metal or metalloid to those atoms.", "Electrons between the atoms, as in an electride, count as an atom's unless the density has a maximum there.", "The remaining notes are on the crystal's structure and ground state.", "r²SCAN puts the magnetic metals Cr, Fe and Co too low in energy beside many of their compounds, so one that has been made can seem unstable, most of all where that element is among its competing phases.", "r²SCAN can give a metal moments that are too large, or that the real one lacks, and can choose the wrong order."], "caution": "The crystal's structure or ground state is in some doubt; see the notes after the results.", "values": {"mean_charges_e": {"Mg": 1.62, "Co": -0.72, "Ga": 0.06, "Si": 0.15}, "charges_of_unlike_sites_e": {"Co1": -1.01, "Co2": -0.65}, "mean_basin_volumes_Å3": {"Mg": 5.4, "Co": 15.4, "Ga": 13.6, "Si": 12.4}}, "structure": {"cell": {"a": 9.159, "c": 3.004}, "sites": [["Mg", "4g", 0.1712, 0.6712, 0], ["Co", "2c", 0, 0.5, 0.5], ["Co", "8j", 0.0698, 0.2023, 0.5], ["Ga", "2a", 0, 0, 0], ["Si", "4g", 0.3722, 0.8722, 0]], "relaxed_in": "r²SCAN", "starting_structure": "a calculated one from the Alexandria database"}, "ground_state": {"method": "r²SCAN", "program": "our DFT code", "energy_above_hull_meV_per_atom": 102, "magnetic_order": "antiferromagnetic", "kind_of_order_is_decided_in_this_method": false}, "notes_on_the_results": {"notes": ["The remaining notes are on the crystal's structure and ground state.", "The magnetic order is undecided, since the lowest states are too close to rank with confidence."]}, "run_times": {"this_property": ["Our DFT code, r²SCAN single point with Bader charges, with its SCF unconverged (20 atoms, 352 k-points, spin-polarised): 4.1 min on 16 vCPUs (AMD EPYC).", "Our DFT code, r²SCAN single point with Bader charges (20 atoms, 352 k-points, spin-polarised): 4.5 min on 32 vCPUs (Intel Xeon).", "Together these used 3.5 vCPU-hours."]}}